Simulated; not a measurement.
{"formula": "Mg6PdO8", "space_group": "Fm-3m", "property": "barrier to an ion's migration", "of": {"ion": "Mg", "charge": 2, "mechanism": "vacancy", "path": "the easiest"}, "method": {"name": "r²SCAN in a supercell, on paths from nudged elastic bands in the learned potential PET-MAD", "program": "The DFT code, with UPET 0.3.1 and ASE 3.30 for the paths", "known_error": "For doubly charged ions in crystals without moments we have compared only four barriers with measurements, which plain r²SCAN missed by 0.1 to 0.3 eV, three of them too low."}, "notes": ["The barrier is the least energy, above the lowest form of one isolated vacancy, at which the hops that were found join into an endless path. The energy to make the vacancy, its binding to other defects, and zero-point motion are left out.", "The supercell has 60 atoms and repeats every 8.4 Å, with the crystal's lattice held. The vacancy is made by removing Mg²⁺, against a uniform background charge, so no polaron goes with it.", "The potential's own figures and the size corrections come from structures that the learned potential PET-MAD relaxed and DFT didn't. The potential was trained on r²SCAN, and has no notion of charge.", "Each energy has its own size correction, for the strain between the defect and its periodic copies, which the potential finds in a cell of 240 atoms. By a sum over point charges, the charge's interaction with its copies makes the barrier too high by about 0.6 eV divided by the static permittivity, which wasn't calculated.", "The search follows a limited number of forms and hops, and can miss a lower path.", "Fixed settings of the search for hops, unless a run says otherwise: BFGS relaxes the defect's forms to 0.015 eV/Å or for 150 steps, whichever comes first. Each hop is first relaxed halfway along, in up to 5 of the roomiest ways past the atoms in between. Only hops that may bear on a barrier, and a few more, get a band, by one of those ways. Another way gets one only if its middle lies below that band's top, so a lower way can be missed. A band starts with 5 to 9 images between its ends, and has springs of 1 eV/Å² and the improved tangent. FIRE moves it to 0.3 eV/Å or for 25 steps, and then, with its top image climbing and looser limits for the others, to 0.04 eV/Å or for 80 steps. A band that passes a resting place is split there. A top image that hasn't settled is then moved on its own, by BFGS. A hop is given up if its ends relax to other places, if over 0.12 eV/Å is left on its top image, or if an atom jumps over 2.2 Å between images. In a larger cell BFGS relaxes each form and saddle to 0.01 eV/Å or for 110 steps, with a saddle kept from moving along its unstable mode, or along its band if none is found. It counts as lost there if its fastest atom's distance to one of its 4 nearest neighbours changes by over 0.3 Å. Any band still running 120 minutes into the search is stopped, and so is any relaxation at 180 minutes.", "Fixed settings of the denser bands in PET-MAD: up to 12 hops that still have no saddle, and may decide the easiest path or the barrier that was asked for, get such bands from two starts, and keep the lower. Those have 7 to 35 images between their ends, whatever number the run has set, and springs of 5 eV/Å². FIRE moves them whole for up to 250 steps, and only then do their top images climb, by BFGS. They are given up 220 minutes into the search, and in this potential the search's other two limits on time are 180 minutes longer than usual.", "Fixed settings of DFT's correction of a hop: it takes up to 10 quasi-Newton steps, which start from the potential's force constants and move no atom over 0.2 Å. They end once the next is predicted to change the energy by under 0.02 eV, or 0.06 after the last that is allowed, and that change is added. A saddle whose first forces reach 0.15 eV/Å (rms) is also tested by a step off it, if any step is left.", "The remaining notes are on the crystal's structure and ground state.", "In our tests on compounds of Rh, Ir, Pd, Pt or Au with oxygen or a halogen, the gap in r²SCAN was typically 30 to 50% narrower than HSE06's, which may itself be too wide."], "values": {"barrier_eV": 0.91, "path_crosses_the_crystal": "in all three directions", "hops_calculated_in_DFT": [{"between": "two Mg sites", "length_Å": 2.98, "direction": "along ⟨110⟩", "saddle_above_the_lowest_form_eV": 0.91}], "neighbours_of_the_moving_ion": {"at_the_limiting_saddle": "3 O at 1.83 to 1.97 Å, 1 more O at 2.44 Å and 1 Mg at 2.52 Å", "nearest_other_atom_there": "O at 2.90 Å", "nearest_O_there_had_they_not_moved": "1.56 to 1.95 Å", "nearest_O_when_it_is_on_its_lattice_site": "6 at 2.11 Å"}, "size_correction_in_the_barrier_eV": -0.12, "by_the_learned_potential_alone": {"barrier_eV": 0.96, "energies_along_the_limiting_hop_without_size_correction_eV": [0.0, 0.14, 0.69, 1.07, 1.01, 1.07, 0.73, 0.15, 0.0], "limiting_hop_bows_by_Å": 0.7}}, "structure": {"cell": {"a": 8.429}, "sites": [["Mg", "24d", 0, 0.25, 0.25], ["Pd", "4a", 0, 0, 0], ["O", "8c", 0.25, 0.25, 0.25], ["O", "24e", 0.2377, 0, 0]], "relaxed_in": "r²SCAN", "starting_structure": "a guess, made by putting other elements into another crystal's structure, and relaxing or resizing it with learned potentials"}, "ground_state": {"method": "r²SCAN", "program": "dft", "energy_above_hull_meV_per_atom": 0, "magnetic_order": "none"}, "notes_on_the_results": {"notes": ["In the potential, and before any correction for the cell's size, the limiting hop has a resting place on the way, 0.07 eV below the saddle.", "On the potential's vacancy and saddle, r²SCAN found forces of 0.17 eV/Å (rms). Relaxing them in r²SCAN moved atoms by up to 0.03 Å. That took 1 step for the vacancy and 1 step for the saddle.", "Of 3 candidate hops, the potential has a finished band for 1. Those with no finished band include one of 4.21 Å along ⟨100⟩, whose roughly relaxed middle lies at 2.01 eV.", "In the supercell the potential has 1.07 eV for the saddle that limits its own easiest path, and on the same structures, with no atom moved, a second potential, PET-OMat, has 1.06 eV."]}, "run_times": {"this_property": ["The learned potential PET-MAD, relaxations and nudged elastic bands for a vacancy's hops, then single points of the smaller cell in PET-OMat (59 atoms, at least 1 path, minima and saddles relaxed again with 239 atoms): 2.4 min on 16 vCPUs (AMD EPYC).", "The learned potential PET-MAD, finite-difference Hessian to precondition DFT's steps, 2 runs (59 atoms): 35 to 38 s each on 4 vCPUs (Intel Xeon).", "r²SCAN single point, 5 runs (59 atoms, 1 k-point, charged cell): 9 to 16 s each on 4 vCPUs (AMD EPYC), summing to 64 s.", "Together these used 47 vCPU-minutes."]}}